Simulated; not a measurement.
{"formula": "CaMg14MnO16", "space_group": "Pmmm", "property": "altermagnetism and spin splitting", "method": {"name": "r²SCAN+U (U = 1.7 eV on Mn)", "program": "dft", "known_error": "Its classing of a given order agreed with a second analysis for all 137 antiferromagnets in our tests, so it is as sure as the calculated order and structure."}, "notes": ["The remaining notes are on the crystal's structure and ground state.", "In our tests on oxides of divalent Mn or Ni, the gap in r²SCAN with a U was mostly too narrow, by up to 1.8 eV.", "r²SCAN+U can choose the wrong magnetic order, or give one to a crystal that really has none."], "values": {"is_altermagnet": false, "largest_spin_moment_within_a_sphere_μB": 4.1}, "structure": {"cell": {"a": 4.288, "b": 8.53, "c": 8.538}, "sites": [["Ca", "1a", 0, 0, 0], ["Mg", "1e", 0, 0.5, 0], ["Mg", "1g", 0, 0.5, 0.5], ["Mg", "2o", 0.5, 0.2559, 0], ["Mg", "2p", 0.5, 0.2528, 0.5], ["Mg", "2s", 0.5, 0, 0.2541], ["Mg", "2t", 0.5, 0.5, 0.2506], ["Mg", "4u", 0, 0.2547, 0.2525], ["Mn", "1c", 0, 0, 0.5], ["O", "1b", 0.5, 0, 0], ["O", "1d", 0.5, 0, 0.5], ["O", "1f", 0.5, 0.5, 0], ["O", "1h", 0.5, 0.5, 0.5], ["O", "2m", 0, 0.2641, 0], ["O", "2n", 0, 0.2604, 0.5], ["O", "2q", 0, 0, 0.2575], ["O", "2r", 0, 0.5, 0.2512], ["O", "4v", 0.5, 0.2498, 0.2504]], "relaxed_in": "r²SCAN+U (U = 1.7 eV on Mn)", "starting_structure": "a calculated one from the Materials Project"}, "ground_state": {"method": "r²SCAN+U", "program": "dft", "energy_above_hull_meV_per_atom": 47, "magnetic_order": "antiferromagnetic"}, "notes_on_the_results": {"notes": ["In the calculated order, spins are opposed in all of the Mn–Mn pairs at 4.29 Å. The real crystal's pattern can be another.", "It isn't an altermagnet, since a translation takes one spin's atoms to the other's, which makes the two spins' bands the same at every k-point. None of the orders that were searched is one."]}}